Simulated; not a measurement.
{"series": "Capture at the levels of La_Al–O_i in α-Al₂O₃", "what_changes": "the charge", "about": "These values are gathered from the members' own records, and the series may have further members that aren't given here. A pair of members is compared in the methods that have both. The methods disagree on it if two put it in opposite orders, each by more than any stated margin, and it's otherwise too close to tell if one is within that margin. Signs are counted likewise. A percentage is null where the mean size is within the margin. Agreement between methods doesn't show that they're right.", "quantities": [{"quantity": "the level above the valence band, in eV", "methods_and_checks": ["DFT, in supercells of 120 to 224 sites, with the screened hybrid HSE06, r²SCAN with 1/ε∞ of exact exchange (DD-r²SCAN), the middle-range hybrid HISS and plain r²SCAN. Each has its own band edges and its own curves, along the line between the two charges' minima. A small v is a vacancy. HSE06's levels passed their lab check, missing 55 measured ones, mostly in Si, Ge and GaN, by 0.13 eV on average (10% of the gap), while HISS's and r²SCAN's failed it. HSE06's differences within a host missed by 0.14 eV, nearly their own mean size, its only three in oxides were about 0.4 eV too shallow, and no gate oxide or silicon nitride was checked."], "members": [{"member": "(+2/+1)", "note": "Its own record has further notes. It's outside the gap in r²SCAN.", "HSE06": 0.45, "DD-r²SCAN": 1.43, "HISS": 0.89, "r²SCAN": -0.13}, {"member": "(+1/0)", "HSE06": 1.41, "DD-r²SCAN": 2.36, "HISS": 1.87, "r²SCAN": 0.78}], "agreement": {"margin": 0.03, "all methods": {"on_each_pair's_order": {"disagree": 0}}, "DD-r²SCAN against HSE06": {"on_each_member's_sign": {"disagree": 0}, "on_each_pair's_order": {"disagree": 0}, "mean_difference": 0.965, "mean_absolute_difference_as_percent_of_the_mean_size": 103.8, "mean_absolute_difference_in_changes_between_members_as_percent_of_their_mean_size": 3.1}, "HISS against HSE06": {"on_each_member's_sign": {"disagree": 0}, "on_each_pair's_order": {"disagree": 0}, "mean_difference": 0.45, "mean_absolute_difference_as_percent_of_the_mean_size": 48.4, "mean_absolute_difference_in_changes_between_members_as_percent_of_their_mean_size": 2.1}, "r²SCAN against HSE06": {"on_each_pair's_order": {"disagree": 0}, "mean_difference": -0.605, "mean_absolute_difference_as_percent_of_the_mean_size": 65.1, "mean_absolute_difference_in_changes_between_members_as_percent_of_their_mean_size": 5.2}}}, {"quantity": "the mean of the two charges' relaxation energies, in eV", "methods_and_checks": ["DFT, in supercells of 120 to 224 sites, with the screened hybrid HSE06, r²SCAN with 1/ε∞ of exact exchange (DD-r²SCAN), the middle-range hybrid HISS and plain r²SCAN. Each has its own band edges and its own curves, along the line between the two charges' minima. A small v is a vacancy. These missed their lab check: 20 in HSE06, mostly in GaN, were too large by 0.17 eV on average (53% of their mean), as an offset and not a factor, though changes within a host were good to 28%."], "members": [{"member": "(+2/+1)", "note": "Its own record has further notes. r²SCAN's rests on an extended curve.", "HSE06": 1.31, "DD-r²SCAN": 1.69, "HISS": 1.67, "r²SCAN": 0.85}, {"member": "(+1/0)", "HSE06": 1.41, "DD-r²SCAN": 1.62, "HISS": 1.64, "r²SCAN": 1.07}], "agreement": {"margin": 0.03, "all methods": {"on_each_member's_sign": {"disagree": 0}, "on_each_pair's_order": {"agree": 0}}, "DD-r²SCAN against HSE06": {"on_each_member's_sign": {"disagree": 0}, "on_each_pair's_order": {"agree": 0}, "mean_difference": 0.295, "mean_absolute_difference_as_percent_of_the_mean_size": 21.7, "mean_absolute_difference_in_changes_between_members_as_percent_of_their_mean_size": 170.0}, "HISS against HSE06": {"on_each_member's_sign": {"disagree": 0}, "on_each_pair's_order": {"agree": 0, "disagree": 0}, "mean_difference": 0.295, "mean_absolute_difference_as_percent_of_the_mean_size": 21.7, "mean_absolute_difference_in_changes_between_members_as_percent_of_their_mean_size": 130.0}, "r²SCAN against HSE06": {"on_each_member's_sign": {"disagree": 0}, "on_each_pair's_order": {"disagree": 0}, "mean_difference": -0.4, "mean_absolute_difference_as_percent_of_the_mean_size": 29.4, "mean_absolute_difference_in_changes_between_members_as_percent_of_their_mean_size": 120.0}}}, {"quantity": "the classical barrier to capturing a hole, in eV, where the level is in the gap and the curves give one under 2.5", "methods_and_checks": ["DFT, in supercells of 120 to 224 sites, with the screened hybrid HSE06, r²SCAN with 1/ε∞ of exact exchange (DD-r²SCAN), the middle-range hybrid HISS and plain r²SCAN. Each has its own band edges and its own curves, along the line between the two charges' minima. A small v is a vacancy. These missed their lab check: half of 16 in HSE06 were 0.12 to 2.3 eV where the measured activation energy is under 0.09, so a high one doesn't show that the real capture is slow."], "members": [{"member": "(+2/+1)", "note": "Its own record has further notes. DD-r²SCAN's and HISS's rest on an extended curve.", "DD-r²SCAN": 0.0, "HISS": 0.09}, {"member": "(+1/0)", "note": "HSE06's, DD-r²SCAN's and HISS's rest on an extended curve.", "HSE06": 0.01, "HISS": 0.02, "r²SCAN": 0.0}]}]}